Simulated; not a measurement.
{"property": "adsorption energy", "adsorbate": "HCl", "adsorbate_name": "hydrogen chloride", "adsorbate_formula": "HCl", "surface": "bare anatase TiO₂(101)", "series": ["Adsorption of the hydrides of Si, P, S and Cl on bare anatase TiO₂(101), changing the element", "Adsorption of the hydrogen halides on bare anatase TiO₂(101), changing the halogen", "Adsorption of chlorinating gases on bare anatase TiO₂(101), changing the gas", "Adsorption of HCl on bare oxides, changing the oxide", "Adsorption of HCl on bare TiO₂ and SrTiO₃, changing the form and face"], "definition": "The energy of the slab with one adsorbate, less those of the relaxed clean slab and the free adsorbate, so that a negative one means binding. It has no zero-point, thermal or spin–orbit term.", "method": "Plane-wave PAW DFT, with a dipole correction and Gaussian smearing of 0.01 eV, extrapolated to none. r²SCAN+rVV10 relaxed the slabs at a cutoff of 570 eV with the Γ point. rev-vdW-DF2, RPBE-D3, HSE06-D3 and ωB97M-V are self-consistent single points on those structures, at 510 eV (570 for ωB97M-V). D3 is the dftd3 library's, with zero damping for RPBE and Becke–Johnson damping for HSE06. The free adsorbate is in a box, at Γ. The DFT code's cutoffs are the middle of a smooth edge, and its single points have its search for lower electronic states. The slab's runs have no spin, and that with the adsorbate was tested for a magnetic state.", "slab": "The slab was cut from the bulk crystal, with 4 corrugated layers, of which the lowest is held. Its back is bare and relaxed. Its cell has 96 O and 48 Ti, and one adsorbate on one side, which is 0.86 per nm².", "search": "The learned potential PET-MAD with D3 and another learned potential proposed poses from 208 starts and 48 further moves. DFT took a few steps in 10 trials, and went on to relax 4. The search was for the whole molecule, and didn't look for its reactions, whose products may lie much lower. Starts were put in contact, so a barrier may lie between the gas and a structure here.", "known_errors": "Against 25 measured energies of small molecules on bare MgO, TiO₂ and ZnO, r²SCAN+rVV10 passed our check. It missed them by 0.12 eV on average (20% of their mean), always binding too strongly, and changes between like cases by 0.08 eV (23%). The other methods' errors in the energies were 9% in rev-vdW-DF2, 17% in RPBE-D3, 24% in HSE06-D3 and 19% in ωB97M-V. None of those adsorbates had Cl, so this case counts as unchecked. In 76 adsorptions of molecules on silicon and, less often, its oxide and nitride, mostly weak ones, the mean differences from our values corrected to CCSD(T) were 8% (0.05 eV) for r²SCAN+rVV10, 10% for rev-vdW-DF2, 12% for ωB97M-V, 15% for RPBE-D3 and 17% for HSE06-D3. In 70 random cases, two searches that were at least as thorough as this one differed by over 0.05 eV in five (by up to 1.2 eV, or about 50%), and in a sixth only one of them found a minimum with the molecule whole. So a lower structure is missed in a few per cent or more. In 25 cases, 1.3 to 2 times the area moved the energy by 0.02 eV on average (1%), and 0.19 at most. In 27 cases on nine crystalline faces, a slab half as thick again moved it by 0.01 eV on average (1%) and 0.08 at most, but on rutile TiO₂(110) the thickness moved it by up to 0.3 eV (12%).", "adsorption_energy_eV": {"r²SCAN+rVV10": -0.59, "rev-vdW-DF2": -0.49, "RPBE-D3": -0.44, "HSE06-D3": -0.57, "ωB97M-V": -0.53}, "agreement": "The 5 functionals agree on the sign. They span 0.15 eV, or 25% of r²SCAN+rVV10's value.", "log10_of_the_desorption_rate_per_s": {"about": "Only an estimate, which takes the binding energy for the barrier. Its prefactor of 1e15 per second is assumed, and could be off by two or three powers of ten. Each 0.1 eV of error in the energy is about another, and r²SCAN+rVV10 mostly binds too strongly, so the true rate is probably higher, and may lie outside the range. A reaction may come first.", "150 °C": {"r²SCAN+rVV10": 8, "range_over_the_functionals": [8, 10]}, "300 °C": {"r²SCAN+rVV10": 10, "range_over_the_functionals": [10, 11]}}, "in_r²SCAN+rVV10": {"geometry": {"about": "A bond here is a distance within 0.4 Å of the sum of two covalent radii, or 0.3 Å with H.", "binding": "Its Cl is bonded to 1 Ti of the surface. It donates 1 hydrogen bond.", "bonds_to_the_surface": {"adsorbate Cl to surface Ti (which had bonds to 5 O)": {"ang": [2.85], "bond_index_ICOBI": [0.18]}}, "hydrogen_bonds_ang": [{"adsorbate Cl–H···O": 1.81}], "height_of_its_lowest_Cl_over_the_outermost_O_ang": 1.69, "its_most_changed_bonds_free_and_adsorbed_ang": {"Cl–H": [[1.278, 1.324]]}, "largest_move_in_the_slab_but_for_H_ang": {"O": 0.11}, "shortest_distance_to_its_periodic_images_ang": 9.29}, "parts_of_the_energy_eV": {"straining_the_slab": 0.13, "straining_the_adsorbate": 0.03, "joining_the_two_in_those_shapes": -0.75}, "rVV10's_term_within_the_whole_eV": -0.15, "bader_charges_e": {"net_on_the_adsorbate's_atoms": 0.0, "at_its_closest_bonds_before_and_after": {"adsorbate Cl": [-0.29, -0.4], "surface Ti (which had bonds to 5 O)": [2.29, 2.31]}}, "dipole_of_the_free_adsorbate_debye": 1.12, "shift_of_the_vacuum_level_on_adsorption_eV": 0.04, "vibrations": {"about": "Harmonic and unscaled. The slab is fixed but for atoms bonded to the adsorbate (unless 6.5 or more times as heavy as their partner), so some modes are partly the slab's. The zero-point change is with all of it fixed. The adsorbed list has only modes with over 12% of their kinetic energy on the adsorbate. Modes against the surface are rough, and those under 100 cm⁻¹ aren't listed.", "free_per_cm": [2974], "adsorbed_per_cm": [2360, 727, 520, 129], "change_of_zero_point_energy_on_adsorption_eV": 0.06}, "structure": {"about": "In Å, from the slab's nearest atom, with z along the outward normal.", "cell_ang": [[11.325, 0.0, 0.0], [0.0, 10.247, 0.0], [0.0, 0.0, 30.0]], "adsorbate": ["Cl -1.59 2.06 1.70", "H -0.95 1.06 1.11"], "nearest_atoms_of_the_slab": ["O 0.00 0.00 0.00", "O -1.81 1.54 -1.46", "Ti 0.08 1.16 -1.48", "Ti -1.81 3.46 -0.77", "O 0.10 2.98 -0.72", "O -3.68 -0.04 -0.01", "O -3.71 2.97 -0.66", "O -1.80 5.09 0.05", "Ti 0.07 -1.63 -0.86", "Ti -3.69 1.13 -1.43", "O -1.81 -2.15 -0.64"]}}, "orbital_levels_from_the_vacuum_eV": {"about": "A thin slab's edges differ from a thick crystal's, and may be those of either face. An empty level within 1.2 eV of the vacuum is left out.", "r²SCAN+rVV10": {"clean_slab_over_the_whole_zone": {"highest_filled": -7.73, "lowest_empty": -4.96}, "free_adsorbate": {"highest_filled": -8.34}, "clean_slab_on_the_mesh": {"highest_filled": -7.85, "lowest_empty": -4.96}, "with_the_adsorbate_on_the_mesh": {"highest_filled": -7.89, "lowest_empty": -5.01, "shares_of_those_on_the_adsorbate": [0.0, 0.0]}}, "HSE06": {"clean_slab_over_the_whole_zone": {"highest_filled": -8.46, "lowest_empty": -4.55}, "free_adsorbate": {"highest_filled": -9.09}, "clean_slab_on_the_mesh": {"highest_filled": -8.58, "lowest_empty": -4.55}, "with_the_adsorbate_on_the_mesh": {"highest_filled": -8.61, "lowest_empty": -4.59, "shares_of_those_on_the_adsorbate": [0.0, 0.0]}}}, "runs_below": "They are those on the slab with its adsorbate, and any that ran out of memory. The references' had like inputs, and are left out with their warnings. The first steps were stopped after six on purpose, which the DFT code can call a failure.", "run_times": ["relaxations with a learned potential, and not DFT, 2 runs (146 atoms): 2 to 21 s each on one shared H100.", "anneals by molecular dynamics, and relaxations with a learned potential, and not DFT (146 atoms): 41 s on one shared H100.", "search for poses with the learned potential PET-MAD-S 1.6.0 and D3 (146 atoms): 1,023 s on 16 vCPUs (AMD EPYC).", "r²SCAN+rVV10 first steps from several poses in the DFT code, 3 runs (146 atoms): 205 to 353 s each on 8 vCPUs (AMD EPYC).", "r²SCAN+rVV10 relaxation, 3 runs (146 atoms): 95 to 196 s each on 8 vCPUs (AMD EPYC).", "r²SCAN+rVV10 forces at displaced structures, for vibrations, in the DFT code (146 atoms): 436 s on 8 vCPUs (AMD EPYC).", "r²SCAN+rVV10 single point (146 atoms): 234 s on 8 vCPUs (AMD EPYC).", "rev-vdW-DF2 and RPBE single points (146 atoms): 39 s on 8 vCPUs (AMD EPYC).", "HSE06 single point (146 atoms): 19 s on one H200.", "ωB97M-V single point (146 atoms): 31 s on one H200."]}